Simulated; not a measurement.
{"formula": "Sr2ScO3Br", "space_group": "P4/nmm", "property": "effective masses", "method": {"name": "r²SCAN+rVV10 without spin–orbit coupling or phonons, as the bare bands' conductivity masses, averaged over each edge's carriers at 300 K", "program": "The DFT code and BoltzTraP2 26.3.1", "known_error": "In our tests against HSE06 with spin–orbit coupling, r²SCAN's mean masses were 8% off for the electrons of 12 semiconductors and 13% off for the holes of nine, which were mostly too light."}, "notes": ["A carrier's mass is the harmonic mean over directions.", "The distance to the next band is the least at one k-point, among the states within 0.1 eV of the edge.", "Values are capped at 50 mₑ. A heavier mass is only rough, and the interpolation's noise can make it far too light.", "The remaining notes are on the crystal's structure and ground state.", "The gap in r²SCAN+rVV10 is typically 20 to 30% too narrow, by our tests."], "caution": "The crystal's structure or ground state is in some doubt; see the notes after the results.", "structure": {"origin_choice": 2, "cell": {"a": 4.083, "c": 14.676}, "sites": [["Sr", "2c", 0.25, 0.25, 0.0921], ["Sr", "2c", 0.25, 0.25, 0.3323], ["Sc", "2c", 0.25, 0.25, 0.7953], ["O", "2c", 0.25, 0.25, 0.9293], ["O", "4f", 0.75, 0.25, 0.2264], ["Br", "2c", 0.25, 0.25, 0.5802]], "relaxed_in": "r²SCAN+rVV10", "starting_structure": "a calculated one, made by putting other elements into a structure from the Materials Project or the Crystallography Open Database and relaxing it with the learned potential PET-OMat"}, "values": {"electron_mass_mₑ": 0.59, "electron_masses_by_direction_mₑ": {"in the ab plane": 0.43, "along c": 2.2}, "electron_density_of_states_mass_mₑ": 0.63, "effective_density_of_conduction_states_at_300_K_per_cm3": 1.3e+19, "conduction_bottom_at": "Γ", "distance_to_the_next_conduction_band_eV": 0.1, "hole_mass_mₑ": 1.8, "hole_masses_by_direction_mₑ": {"in the ab plane": 1.2, "along c": "over 50"}, "hole_density_of_states_mass_mₑ": 3.7, "effective_density_of_valence_states_at_300_K_per_cm3": 1.8e+20, "valence_top_at": "M", "distance_to_the_next_valence_band_eV": 0.0}, "ground_state": {"method": "r²SCAN+rVV10", "program": "dft", "energy_above_hull_meV_per_atom": 0, "magnetic_order": "none"}, "notes_on_the_results": {"notes": ["Holes, whose edge lies at M: 1.21 mₑ in the ab plane and 18000 along c, with a harmonic mean of 1.82. Their density-of-states mass, with all bands and valleys, is 3.66 mₑ. Two bands meet at the edge, to within 5 meV.", "The remaining notes are on the crystal's structure and ground state.", "The crystal's strongest bonds, judged by their lengths, formed layers before its relaxation, and now form a three-dimensional network."]}, "run_times": {"this_property": ["r²SCAN+rVV10 single point with band energies, 3 runs (14 atoms, 36 k-points): from 7 s (bands at 1 k-point) to 13 s (bands at 35 k-points) on 4 vCPUs, summing to 29 s.", "r²SCAN+rVV10 single point with band energies, 4 runs (14 atoms, 36 k-points): from 10 s (bands at 92 k-points) to 14 s (bands at 320 k-points) on 16 vCPUs, summing to 48 s.", "BoltzTraP2, band interpolation and Boltzmann transport (14 atoms, 8 bands, 245 irreducible k-points): 9 s on 4 vCPUs (AMD EPYC).", "Together these used 15 vCPU-minutes."]}}